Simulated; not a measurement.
{"title": "Diffusion of Pd through AuAl₂, by Al vacancies", "series": ["Guests in AuAl₂, on the Al site", "Pd in intermetallic compounds, on a host atom's site"], "method": "Plane-wave PAW DFT in our DFT code, in a neutral periodic cell of the ideal crystal, of fixed size, at 0 K, with no zero-point energy or spin–orbit coupling. The learned potential PET-MAD-S 1.6 proposed starting structures, and gives none of the values. r²SCAN relaxed them with quicker settings: a 2×2×2 k-mesh, a smearing of 0.2 eV, coarser grids, larger cores for a host's late metals, and plane waves that fade out around 390 eV. r²SCAN's energies are single points at those structures, on a 6×6×6 mesh (interpolated from a coarser one) with that cutoff at 450 eV and a search for lower electronic and magnetic states, and are extrapolated from a smearing of 0.1 eV to none. PBEsol, RPBE and optB86b-vdW gave single points on the coarse mesh, with spin only where r²SCAN has moments and with those structures stretched to each one's own lattice, and take r²SCAN's correction for the mesh.", "search": "The potential found 19 forms and tried 110 paths between them. r²SCAN then made 15 relaxations, screened the saddles that could matter by single points, and made 10 climbing-image elastic bands, from bent starts. No saddle's vibrations were calculated. The search allows one vacancy, within 5.5 Å of the guest, and at most one host atom on a wrong site, so it leaves out clusters of vacancies. This is diffusion through the perfect lattice, while in a real film grain boundaries are often much faster.", "definitions": "The migration barrier is the highest saddle of the lowest path found on which the guest can travel without end, over the defect's lowest form. The pair has to travel as a whole, so the vacancy must also get round the guest, or leave it and come back. A binding energy is positive where the two attract. The activation energies are the highest saddle over the lone guest on its site, with and without the cost of making the vacancy, and hold at low temperature while few guests are paired. But where a vacancy costs less than the binding energy, most guests on these sites are paired in equilibrium, so the one with equilibrium vacancies counts from the pair, and equals the migration barrier. Clusters aren't allowed for. A guest that prefers another sort of site has to pay that difference too. A removed host atom goes to a reservoir at either of two limits. Each is where the host meets that pure element (face-centred cubic Au; face-centred cubic Al) or, if that comes first, where the other element's vacancies cost nothing. Each method has its own limits, which are named as in r²SCAN. These are outer bounds, which ignore antisites, the host's other compounds and any that the guest would form. A relaxation volume is by how much the defect would swell a free crystal, and directions are on the conventional cell's three axes.", "known_errors": "Against measurements, the main method's activation energies with equilibrium vacancies, taken at a pure element's chemical potential or midway between the two and not at these records' narrower limits, were 51% off on average (2.25 eV, and at worst 101% too high, for Mo in MoSi₂) for 10 cases in TiC, ZrC, NbC, NiAl, MoSi₂, TiSi₂, CoSi₂ and TiN, and 9 were too high. That misses our mark for the values. The other functionals erred alike. The cell's size and the search's limits explain a part. The rest, which wasn't tested, is probably that real samples are off stoichiometry, and diffuse by clusters of defects or along boundaries. So diffusion in a real film may be many decades faster. The barrier wasn't checked apart from the other terms. In tests, a final mesh 1.6 times as dense moved 9 barriers by 0.01 eV on average (0.4% of their size, and 0.03 eV at most), and 21 vacancies' formation energies by 0.03 eV on average (1.4% of their size, and 0.13 eV at most). Cells of twice the size moved 14 barriers by 0.09 eV on average (3.0% of their size, and 0.39 eV at most), and 12 vacancies' formation energies by 0.07 eV on average (2.3% of their size, and 0.29 eV at most). VASP in our DFT code's place moved 7 barriers by 0.01 eV on average (0.3% of their size, and 0.02 eV at most), and 4 vacancies' formation energies by 0.01 eV on average (0.3% of their size, and 0.02 eV at most). The search can miss a lower path or form. Of 53 routes that a test searched again, twice as hard and with other potentials, 4 ended with a saddle or a resting form over 0.1 eV lower, and 2 with one that much higher, by up to 23% of the barrier. Binding energies are less sure in proportion. The denser mesh moved 7 of them by 0.03 eV on average (9% of their size, and 0.06 eV at most), and the larger cells moved 10 by 0.04 eV (10%, and 0.14 eV at most).", "host": {"name": "AuAl₂", "structure": "fluorite", "space_group": "Fm-3m (225)", "r²SCAN lattice constants, Å": [6.012, 6.012, 6.012], "r²SCAN bulk modulus, GPa": 118, "supercell": "96 sites, at least 12.02 Å from their images", "formation energy, eV per atom": {"r²SCAN": -0.48, "PBEsol": -0.45, "RPBE": -0.42, "optB86b-vdW": -0.44}, "r²SCAN mean Bader charges, e": {"Au": -3.81, "Al": 1.9}, "r²SCAN chemical potentials, in eV from the pure elements'": {"Au-rich": {"Au": 0.0, "Al": -0.73}, "Al-rich": {"Au": -1.45, "Al": 0.0}}}, "values": {"migration barrier, eV": {"r²SCAN": 1.25, "PBEsol": 1.25, "RPBE": 1.08, "optB86b-vdW": 1.15}, "vacancy's formation energy, eV": {"against pure Al": {"r²SCAN": 1.9, "PBEsol": 1.92, "RPBE": 1.49, "optB86b-vdW": 1.74}, "Au-rich": {"r²SCAN": 1.18, "PBEsol": 1.24, "RPBE": 0.86, "optB86b-vdW": 1.08}, "Al-rich": {"r²SCAN": 1.9, "PBEsol": 1.92, "RPBE": 1.49, "optB86b-vdW": 1.74}}, "activation energy with equilibrium vacancies, eV": {"Au-rich": {"PBEsol": 2.02, "RPBE": 1.49, "optB86b-vdW": 1.85}, "Al-rich": {"PBEsol": 2.7, "RPBE": 2.11, "optB86b-vdW": 2.51}}, "binding energy of the lowest pair, eV": {"PBEsol": 0.47, "RPBE": 0.46, "optB86b-vdW": 0.39}, "activation energy at a fixed concentration of vacancies, eV": {"PBEsol": 0.78, "RPBE": 0.63, "optB86b-vdW": 0.77}, "r²SCAN binding energy of a pair 5.21 Å apart, partly with the quicker settings, eV": -0.2, "the path's highest hop that moves the guest": {"in which": "the guest moves 2.54 Å", "its top over the lowest pair, eV": {"r²SCAN": 1.25, "PBEsol": 1.25, "RPBE": 1.08, "optB86b-vdW": 1.15}}, "directions": "That barrier is for travel in all three dimensions."}, "rates": {"about": "Each is log₁₀ of a rate in s⁻¹, as ν exp(−E/kT) with that functional's energy. ν is 2.6 THz, the frequency in a sine-shaped well of the limiting hop's r²SCAN height, length and mass. That leaves out the entropy and the number of equivalent hops, which can add two or more decades, and an error of 0.1 eV is 0.75 decades at 400 °C.", "one pair's passages over the highest saddle": {"100 °C": {"r²SCAN": -4.5, "PBEsol": -4.5, "RPBE": -2.2, "optB86b-vdW": -3.2}, "400 °C": {"r²SCAN": 3.0, "PBEsol": 3.0, "RPBE": 4.3, "optB86b-vdW": 3.8}, "800 °C": {"r²SCAN": 6.5, "PBEsol": 6.5, "RPBE": 7.3, "optB86b-vdW": 7.0}}}, "the lowest form, in r²SCAN": {"form": "The guest lies off the sites, 2.59 Å from the nearest. Empty sites: Al (2.6 Å from the guest), Al (2.6 Å from the guest).", "guest's nearest atoms' distances, Å": {"Al": [2.65, 2.65, 2.66, 2.66, 2.67, 2.67], "Au": [2.92, 3.02, 3.02, 3.02, 3.02, 3.03]}, "guest's Bader charge, e": -0.94, "guest's Bader volume, Å³": 20.6, "guest's moment, μB": 0.0, "relaxation volume, Å³": -3.7, "atoms around the guest (x y z from it, Å)": "Al 1.54 -1.53 1.52; Al -1.53 1.54 1.52; Al -1.55 -1.54 -1.52; Al 1.55 1.55 -1.52; Al -1.53 1.54 -1.56; Al 1.53 -1.53 -1.56; Au 0.00 0.00 2.92; Au 0.01 -3.01 -0.03; Au -3.02 0.01 -0.03; Au 3.02 -0.01 -0.03; Au -0.01 3.02 -0.03; Au 0.00 0.00 -3.03"}, "the highest saddle, in r²SCAN": {"on a hop in which": "the guest moves 2.54 Å", "guest's nearest atoms' distances, Å": {"Al": [2.51, 2.52, 2.56], "Au": [2.67, 2.68, 2.69]}, "guest's Bader charge, e": -0.95, "guest's Bader volume, Å³": 23.6, "guest's moment, μB": 0.0, "relaxation volume, Å³": 4.3, "atoms around the guest (x y z from it, Å)": "Al 0.73 -0.67 2.31; Al -2.31 -0.67 -0.73; Al 0.70 2.36 -0.71; Au -0.90 -2.35 0.90; Au 2.36 0.93 0.88; Au -0.88 0.92 -2.36; Al -2.30 -0.62 2.29; Al 0.70 2.36 2.30; Al -2.31 2.36 -0.70"}, "path": {"about": "Energies here are r²SCAN's with the quicker settings, over form A, which is the lowest with the final ones. These hops can be repeated without end, and each round advances the guest by 3.01 Å along [1 0 0] on average.", "forms": {"A": {"energy, eV": 0.0, "form": "The guest lies off the sites, 2.59 Å from the nearest. Empty sites: Al (2.6 Å from the guest), Al (2.6 Å from the guest)."}, "B": {"energy, eV": 0.2, "form": "The guest lies off the sites, 2.59 Å from the nearest. Empty sites: Al (2.6 Å from the guest), Al (2.6 Å from the guest)."}, "C": {"energy, eV": 0.43, "form": "The guest lies off the sites, 2.59 Å from the nearest. Empty sites: Al (2.6 Å from the guest), Al (5.0 Å from the guest)."}, "D": {"energy, eV": 0.26, "form": "The guest lies off the sites, 2.58 Å from the nearest. Empty sites: Al (2.6 Å from the guest), Al (5.0 Å from the guest)."}, "E": {"energy, eV": 0.66, "form": "The guest is on a site of Al, 0.06 Å from its centre. Empty site: Al (3.1 Å from the guest)."}}, "hops": [{"from": "A", "to": "B", "in which": "an atom of Al moves 3.05 Å", "top, eV": 1.11}, {"from": "B", "to": "C", "in which": "an atom of Al moves 2.93 Å", "top, eV": 1.24}, {"from": "C", "to": "D", "in which": "an atom of Al moves 3.05 Å", "top, eV": 1.2}, {"from": "D", "to": "E", "in which": "the guest moves 2.54 Å", "top, eV": 1.24}, {"from": "E", "to": "D", "in which": "the guest moves 2.54 Å", "top, eV": 1.24}, {"from": "D", "to": "C", "in which": "an atom of Al moves 3.05 Å", "top, eV": 1.2}, {"from": "C", "to": "B", "in which": "an atom of Al moves 2.93 Å", "top, eV": 1.24}, {"from": "B", "to": "A", "in which": "an atom of Al moves 3.05 Å", "top, eV": 1.11}]}, "run_times": ["r²SCAN relaxation of the perfect supercell, in our DFT code (96 atoms): 43 s on 16 vCPUs (AMD EPYC).", "r²SCAN single points at the full cutoff, on the fine mesh with a search for lower electronic states, and on the coarse mesh, in our DFT code, 9 runs (95 to 96 atoms): 24 to 38 s each on one H100.", "single points in PBEsol, RPBE, optB86b-vdW, in our DFT code, 4 runs (95 to 96 atoms): 11 to 42 s each on one H100.", "relaxations of a reference crystal or molecule in each functional, in our DFT code, 8 runs (1 to 3 atoms): 5 to 15 s each on 8 vCPUs (AMD EPYC, Intel Xeon).", "a search for forms and paths with the learned potential PET-MAD-S 1.6, which only proposes structures (95 atoms): 1,178 s on 8 vCPUs (AMD EPYC).", "a stretch of the search for the lowest path, which is many r²SCAN relaxations and elastic bands, in our DFT code (95 atoms): 189 s on one H100.", "a search for single sites' forms with the learned potential PET-MAD-S 1.6, which only proposes structures, 2 runs (95 to 96 atoms): 70 to 202 s each on 4 vCPUs (AMD EPYC, Intel Xeon).", "r²SCAN relaxations of one site, in our DFT code, 2 runs (95 to 96 atoms): 60 to 123 s each on 8 vCPUs (AMD EPYC, AMD EPYC 9755)."]}